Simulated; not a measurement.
{"formula": "GaAs", "space_group": "P4_2/mnm", "property": "Seebeck coefficient against doping and temperature", "of": {"carriers": "holes"}, "method": {"name": "Boltzmann equation at a constant relaxation time, on HSE06's bands with spin–orbit coupling, as our own script fitted them to its levels and r²SCAN's", "program": "The DFT code and BoltzTraP2 26.3.1", "known_error": "In our tests on 16 doped crystals with gaps under 1 eV in r²SCAN, it missed 66 measured coefficients by 20 μV/K in the median, and nine in ten by under 70."}, "notes": ["BoltzTraP2 interpolated the bands from 120 k-points that symmetry leaves distinct, and misses further points near the edges by about 1 meV.", "Each mass is that of one parabolic band with as many holes and the same conductivity or Seebeck coefficient.", "The values without an axis are for grains of all orientations side by side.", "While one sign of carrier conducts, the coefficient depends on how the relaxation time changes with energy, and not on its length. The second set of values has scattering in proportion to the density of states, which in doped crystals missed measurements by more, nearly always falling short, and sometimes had the wrong sign.", "Doping only moves the Fermi level in the static crystal's bands, which is crude at 10²¹ per cm³. Phonon drag and polarons are left out, and whether the crystal can be so doped or so heated isn't calculated."], "caution": "Some of these results are doubtful; see the notes after them.", "structure": {"cell": {"a": 6.891, "c": 3.998}, "sites": [["Ga", "4f", 0.1755, 0.1755, 0], ["As", "4g", 0.1832, 0.8168, 0]], "relaxed_in": "r²SCAN+rVV10", "starting_structure": "a calculated one from the Alexandria database"}, "values": {"net_doping_per_cm3": [1e+18, 1e+19, 1e+20, 1e+21], "seebeck_coefficient_microvolt_per_K": {"300 K": [398, 221, 99, 33], "600 K": [533, 339, 170, 66], "900 K": [604, 408, 225, 98]}, "seebeck_coefficient_with_scattering_by_density_of_states_microvolt_per_K": {"300 K": [293, 124, 55, 8], "600 K": [431, 242, 105, 23], "900 K": [507, 316, 148, 41]}, "seebeck_coefficient_by_axis_microvolt_per_K": {"a": {"300 K": [389, 213, 97, 32], "600 K": [526, 334, 168, 66], "900 K": [600, 405, 223, 97]}, "c": {"300 K": [442, 255, 105, 34], "600 K": [553, 357, 176, 68], "900 K": [616, 420, 231, 99]}}, "conductivity_over_relaxation_time_1e18_per_ohm_m_s": {"300 K": [0.059, 0.54, 4.4, 39], "600 K": [0.048, 0.47, 4.4, 39], "900 K": [0.044, 0.44, 4.3, 39]}, "conductivity_over_relaxation_time_by_axis_1e18_per_ohm_m_s": {"a": {"300 K": [0.073, 0.65, 5.0, 42], "600 K": [0.055, 0.54, 4.9, 43], "900 K": [0.05, 0.5, 4.8, 43]}, "c": {"300 K": [0.031, 0.32, 3.3, 31], "600 K": [0.033, 0.33, 3.3, 31], "900 K": [0.033, 0.33, 3.3, 31]}}, "undoped_seebeck_coefficient_microvolt_per_K": {"600 K": -487, "900 K": -352}, "undoped_seebeck_coefficient_with_scattering_by_density_of_states_microvolt_per_K": {"600 K": -715, "900 K": -536}, "undoped_seebeck_coefficient_by_axis_microvolt_per_K": {"a": {"600 K": -488, "900 K": -353}, "c": {"600 K": -486, "900 K": -350}}, "undoped_conductivity_over_relaxation_time_1e18_per_ohm_m_s": {"600 K": 2.2e-05, "900 K": 0.0025}, "undoped_conductivity_over_relaxation_time_by_axis_1e18_per_ohm_m_s": {"a": {"600 K": 2.6e-05, "900 K": 0.0028}, "c": {"600 K": 1.5e-05, "900 K": 0.0018}}, "undoped_carriers_of_each_sign_per_cm3": {"600 K": 140000000000000.0, "900 K": 1.6e+16}, "fermi_level_below_the_valence_band_top_eV": {"300 K": [-0.05, 0.02, 0.12, 0.43], "600 K": [-0.17, -0.05, 0.1, 0.42], "900 K": [-0.32, -0.14, 0.06, 0.41]}, "conductivity_mass_in_electron_masses": {"300 K": [0.48, 0.52, 0.64, 0.73], "600 K": [0.59, 0.6, 0.64, 0.72], "900 K": [0.63, 0.64, 0.66, 0.72]}, "seebeck_mass_in_electron_masses": {"300 K": [0.48, 0.53, 0.76, 1.1], "600 K": [0.68, 0.7, 0.79, 1.1], "900 K": [0.79, 0.8, 0.85, 1.2]}, "highest_power_factor_over_relaxation_time_1e10_W_per_m_K2_s": {"300 K": 4.4, "600 K": 17, "900 K": 38}, "doping_at_that_power_factor_per_cm3": {"300 K": 1e+20, "600 K": 1e+21, "900 K": 1e+21}, "seebeck_coefficient_at_that_power_factor_microvolt_per_K": {"300 K": 83, "600 K": 66, "900 K": 98}, "with_a_coefficient_of_at_least_100_microvolt_per_K": {"highest_power_factor_over_relaxation_time_1e10_W_per_m_K2_s": {"300 K": 4.3, "600 K": 14, "900 K": 37}, "doping_at_that_power_factor_per_cm3": {"300 K": 1e+20, "600 K": 3e+20, "900 K": 9e+20}, "seebeck_coefficient_at_that_power_factor_microvolt_per_K": {"300 K": 100, "600 K": 103, "900 K": 100}}, "gap_of_these_bands_eV": 1.24}, "ground_state": {"method": "r²SCAN+rVV10", "program": "dft", "energy_above_hull_meV_per_atom": 94, "magnetic_order": "none"}, "notes_on_the_results": {"notes": ["The bands are r²SCAN's, corrected by a fit to HSE06's own levels at 39 k-points. Near the edges the fit misses a point that is left out of it by about 3 meV, on average.", "The bands have a gap of 1.24 eV, against a gap of 0.91 eV in r²SCAN with spin–orbit coupling.", "Within 0.3 eV of their top, the valence bands have maxima at Γ (one valley) and at Γ (one valley, 0.09 eV lower).", "The undoped values hang on the gap, and the coefficient above all on the assumption that electrons and holes have the same relaxation time. At 600 and 900 K they hold only for a perfect crystal, since a real one's defects can outnumber so few carriers. At 600 K the coefficient can be tens of μV/K off, since the sums count no state over 18 kT from the Fermi level. At 300 K the gap is too wide for the sums to give them.", "The highest power factor is sought among the dopings of 10¹⁷ to 10²¹ per cm³ that give the coefficient the carriers' own sign, and leave the Fermi level within 0.5 eV of the gap. At 600 and 900 K it is still rising at one of those limits. At 300, 600 and 900 K its coefficient is under 100 μV/K in size, so the carriers' own conduction of heat would leave a poor thermoelectric.", "The remaining notes are on the crystal's structure and ground state.", "The crystal lies 94 meV per atom above another structure of this formula, a measured one (COD 9008845) in space group F-43m.", "At its size, the gap in r²SCAN+rVV10 is typically 20 to 40% too narrow, by our tests, and can be under half the real one."]}, "run_times": {"this_property": ["r²SCAN single point, 2 runs (8 atoms): 7 s (48 k-points) and 11 s (192 k-points) on 4 vCPUs (AMD EPYC).", "r²SCAN single point with band energies, 3 runs (8 atoms, 48 k-points): from 6 s (bands at 6 k-points) to 12 s (bands at 53 k-points) on 4 vCPUs (AMD EPYC), summing to 26 s.", "r²SCAN+SOC single point with band energies, 3 runs (8 atoms, 48 k-points): from 12 s (bands at 78 k-points) to 14 s (bands at 42 k-points) on 16 vCPUs, summing to 39 s.", "r²SCAN+SOC single point with band energies, 2 runs (8 atoms, 48 k-points): 12 s (bands at 6 k-points) and 13 s (bands at 9 k-points) on 4 vCPUs (AMD EPYC).", "Gaussian-process model of a hybrid's correction to the bands, 3 runs: 1 s each on 4 vCPUs (AMD EPYC), summing to 3 s.", "HSE06+SOC single point with band energies, 3 runs (8 atoms, 45 k-points, light settings): from 2.4 min (bands at 12 k-points) to 3.5 min (bands at 9 k-points) on 16 vCPUs (Intel Xeon), summing to 8.9 min.", "BoltzTraP2, band interpolation and Boltzmann transport (8 atoms, 8 bands, 120 irreducible k-points): 8 s on 4 vCPUs (AMD EPYC).", "BoltzTraP2, band interpolation and search for valleys (8 atoms, 8 bands, 120 irreducible k-points): 5 s on 4 vCPUs (AMD EPYC).", "Together these used 2.6 vCPU-hours."]}}